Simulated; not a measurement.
{"formula": "BaP3NO11", "space_group": "P2_1/c", "property": "Bader charges", "method": {"name": "r²SCAN, with Bader's analysis of the density", "program": "our DFT code", "known_error": "In our tests on over 100 crystals, our DFT code's and VASP's mean charges of an element differed by 0.01 e in the median, and by about 0.3 e at most, in perchlorates, where our DFT code's match a calculation with all the electrons."}, "notes": ["Sites are numbered by element in the order of the structure's list, and are given only where an element's atoms differ by 0.05 e or more.", "A Bader charge is not an oxidation state: in a salt it's usually smaller, and in an alloy it also counts how the atoms share the space.", "Our own script averages the atoms' charges, and gives any maximum of the density on a bond between two like atoms of a non-metal or metalloid to those atoms.", "The remaining notes are on the crystal's structure and ground state.", "The gap in r²SCAN is typically 20 to 30% too narrow, by our tests."], "caution": "The crystal's structure or ground state is in some doubt; see the notes after the results.", "values": {"mean_charges_e": {"Ba": 1.74, "P": 3.85, "N": 0.93, "O": -1.29}, "charges_of_unlike_sites_e": {"O1": -1.55, "O2": -1.14, "O3": -1.59, "O4": -1.56, "O5": -1.54, "O6": -1.49, "O7": -0.33, "O8": -1.61, "O9": -1.6, "O10": -0.26, "O11": -1.55}, "mean_basin_volumes_Å3": {"Ba": 25.5, "P": 3.0, "N": 5.9, "O": 17.1}}, "structure": {"cell": {"a": 7.173, "b": 12.666, "c": 12.541, "beta": 113.88}, "sites": [["Ba", "4e", 0.1312, 0.0568, 0.369], ["P", "4e", 0.1534, 0.6722, 0.6643], ["P", "4e", 0.0838, 0.6395, 0.4247], ["P", "4e", 0.3082, 0.6723, 0.0575], ["N", "4e", 0.3015, 0.2727, 0.603], ["O", "4e", 0.0338, 0.2366, 0.8654], ["O", "4e", 0.1514, 0.1531, 0.1483], ["O", "4e", 0.1237, 0.5984, 0.5503], ["O", "4e", 0.168, 0.5826, 0.0498], ["O", "4e", 0.2365, 0.6031, 0.7672], ["O", "4e", 0.1567, 0.5687, 0.3569], ["O", "4e", 0.2693, 0.1826, 0.6079], ["O", "4e", 0.1841, 0.7478, 0.9455], ["O", "4e", 0.3351, 0.7506, 0.1635], ["O", "4e", 0.4134, 0.1724, 0.0838], ["O", "4e", 0.4896, 0.1476, 0.4408]], "relaxed_in": "r²SCAN", "starting_structure": "a calculated one from the Materials Project"}, "ground_state": {"method": "r²SCAN", "program": "our DFT code", "energy_above_hull_meV_per_atom": 41, "magnetic_order": "none"}, "notes_on_the_results": {"notes": ["The basins leave out 12% of the cell, where the density is under 0.001 electrons per bohr³.", "The remaining notes are on the crystal's structure and ground state.", "The crystal's relaxation moved far from the starting structure."]}, "run_times": {"this_property": ["Our DFT code, r²SCAN single point with Bader charges (64 atoms, 54 k-points): 63 s on 16 vCPUs (AMD EPYC)."]}}